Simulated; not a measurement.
{"property": "segregation of a dopant, solute or vacancy to a planar fault", "host": "Pt", "host_structure": "fcc", "fault": "coherent twin boundary on (1 1 1)", "guest": "Re on a site of Pt", "series": ["Guests on sites of Pt at the coherent twin boundary on (1 1 1) in fcc Pt"], "definition": "A segregation energy is that of the cell with the guest at a site, less that with it at the reference, 9.1 Å from the fault's middle. A negative one means that the fault binds the guest.", "method": "r²SCAN, with plane waves and PAW, in a fixed periodic cell of 192 sites, in which the faults lie 18 Å apart and the guest 9.7 Å from its images. The learned potential PET-MAD, which knows no charge, relaxed 15 starts, with the guest or its neighbours pushed off each site. r²SCAN relaxed every atom, from each ideal site, keeping each start's symmetry. The plane waves faded out smoothly about a cutoff of 570 eV, with Gaussian smearing of 0.2 eV, and energies are taken to zero width. It was relaxed on 4×4×1 k-points, and its energy is on 7×7×2. The DFT code's search for lower electronic states ran on each final structure, on the coarser mesh, and included magnetic ones. PBEsol and RPBE repeated the main sites as single points on r²SCAN's structures, at 330 and 330 eV. The structures were scaled by 0.994 for PBEsol and 1.013 for RPBE, which brings the pure host to that functional's own volume. There is no spin–orbit coupling, and no vibration or temperature. Neighbours are listed out to 3.40 Å, or to 1.22 times the nearest one's distance if that is more.", "known_errors": "No segregation energy has been checked directly. The changes that they imply in an intrinsic fault's energy missed their check against four measured alloys of Cu and Ag, with 5 to 10% of solute: all fell, as measured, but the median error was 75% (8 mJ/m²), and the three of Cu fell too far. Wider or longer cells, or denser k-meshes, moved the energies of ten substitutional solutes in nonmagnetic elemental metals by 0.005 eV (5%) on average, and at most by 0.02. Larger cells weren't tried in compounds. A search with three times the starts and no symmetry changed one of 13 cases drawn at random, none of them an interstitial, by over 0.01 eV. That was Ni in TiN, by 0.06, which can leave its site in several directions. A metal's expansion is an estimate, corrected by the finer mesh's stress and a guessed stiffness, and can differ by 0.05 Å from its relaxed structure's.", "doubts": ["Some of these results are doubtful; see the notes after them."], "segregation_energy_on_the_site_nearest_the_fault's_middle_eV": {"r2SCAN": -0.071, "PBEsol": -0.062, "RPBE": -0.059}, "agreement": "The methods agree on the sign. They span 0.012, or 19% of their mean size.", "sites": [{"height_ang": 0.0, "segregation_energy_eV": {"r2SCAN": -0.071, "PBEsol": -0.062, "RPBE": -0.059}, "r2SCAN": {"without_the_guest": {"stacking": "hexagonal", "neighbours_ang": "6 Pt at 2.787, 6 Pt at 2.808", "bader_charge_e": -0.01}, "neighbours_ang": "6 Pt at 2.734, 6 Pt at 2.748", "move_off_the_site_ang": 0.0, "bader_charge_e": 1.0, "segregation_on_the_coarser_mesh_eV": -0.065}}, {"height_ang": -2.3, "segregation_energy_eV": {"r2SCAN": 0.016, "PBEsol": -0.002, "RPBE": 0.006}, "r2SCAN": {"without_the_guest": {"stacking": "cubic", "neighbours_ang": "9 Pt at 2.786, 3 Pt at 2.808", "bader_charge_e": 0.0}, "neighbours_ang": "3 Pt at 2.732, 9 Pt at 2.743", "move_off_the_site_ang": 0.02, "bader_charge_e": 1.0, "segregation_on_the_coarser_mesh_eV": 0.02}}, {"height_ang": -4.57, "segregation_energy_eV": {"r2SCAN": -0.026}, "r2SCAN": {"without_the_guest": {"stacking": "cubic", "neighbours_ang": "12 Pt at 2.786", "bader_charge_e": 0.0}, "neighbours_ang": "3 Pt at 2.723, 3 Pt at 2.735, 6 Pt at 2.742", "move_off_the_site_ang": 0.01, "bader_charge_e": 1.01, "segregation_on_the_coarser_mesh_eV": -0.026}}, {"height_ang": -6.85, "segregation_energy_eV": {"r2SCAN": -0.023}, "r2SCAN": {"without_the_guest": {"stacking": "cubic", "neighbours_ang": "12 Pt at 2.787", "bader_charge_e": 0.0}, "neighbours_ang": "6 Pt at 2.729, 6 Pt at 2.743", "move_off_the_site_ang": 0.0, "bader_charge_e": 1.01, "segregation_on_the_coarser_mesh_eV": -0.018}}, {"height_ang": -9.12, "role": "the reference", "stands_at_eV": 0.0, "r2SCAN": {"without_the_guest": {"stacking": "cubic", "neighbours_ang": "12 Pt at 2.787", "bader_charge_e": 0.0}, "neighbours_ang": "6 Pt at 2.729, 6 Pt at 2.743", "move_off_the_site_ang": 0.0, "bader_charge_e": 1.0}}], "change_in_the_fault's_energy_for_each_percent_of_those_sites_mJ_per_m2": {"about": "It's an estimate for dilute guests spread at random, with no segregation. One part sums the energies on the 5 atomic planes of Pt nearest the fault, and is uncertain by about 2.7, from the reference alone. The other is from the fault's own stress, as each per cent changes the lattice by −0.024%, taken as alike along all axes.", "r2SCAN": -2.6, "its_parts": {"from_the_sites": -2.2, "from_the_lattice": -0.5}}, "relaxation_volume_at_the_reference_from_the_cell's_pressure_r2SCAN_ang3": -1.1, "clean_fault_r2SCAN": {"energy_mJ_per_m2": 163, "expansion_along_the_normal_ang": 0.04, "volume_for_each_site_ang3": 15.34}, "perfect_crystal_r2SCAN": {"space_group": "Fm-3m (225)", "unstrained_cell_to_which_the_indices_refer": {"a_ang": 3.942, "b_ang": 3.942, "c_ang": 3.942, "alpha": 90.0, "beta": 90.0, "gamma": 90.0}, "bulk_modulus_at_fixed_shape_and_sites_GPa": 271}, "structures_r2SCAN": {"about": "The atoms are those nearest the guest, in Å from it, with z along the fault's normal.", "cell_ang": [[8.361, -4.827, 0.0], [0.0, 9.655, 0.0], [0.0, 0.0, 36.49]], "at_a_height_of_0.0_ang": ["Re 0.000 0.000 0.000", "Pt -1.367 0.789 -2.232", "Pt -1.367 0.789 2.232", "Pt 0.000 -1.578 -2.232", "Pt 0.000 -1.578 2.232", "Pt 1.367 0.789 -2.232", "Pt 1.367 0.789 2.232", "Pt 1.365 2.385 0.000", "Pt 2.748 -0.010 0.000", "Pt -1.383 -2.374 0.000", "Pt 1.383 -2.374 0.000", "Pt -2.748 -0.010 0.000", "Pt -1.365 2.385 0.000", "Pt -2.819 -1.628 -2.303", "Pt -2.819 -1.628 2.303", "Pt 2.819 -1.628 -2.303", "Pt 2.819 -1.628 2.303", "Pt 0.000 3.255 -2.303", "Pt 0.000 3.255 2.303", "Pt 4.169 2.407 0.000", "Pt 0.000 -4.814 0.000", "Pt -4.169 2.407 0.000", "Pt -1.397 -0.807 -4.538", "Pt -1.397 -0.807 4.538", "Pt 0.000 1.613 -4.538", "Pt 0.000 1.613 4.538", "Pt 1.397 -0.807 -4.538", "Pt 1.397 -0.807 4.538", "Pt 4.166 0.787 -2.297", "Pt 4.166 0.787 2.297"], "at_the_reference": ["Re 0.000 0.000 0.000", "Pt 1.367 0.789 -2.226", "Pt -1.367 -0.789 2.226", "Pt 1.367 -0.789 2.226", "Pt 0.000 -1.578 -2.226", "Pt 0.000 1.578 2.226", "Pt -1.367 0.789 -2.226", "Pt 1.371 2.375 0.000", "Pt 2.743 0.000 0.000", "Pt -1.371 -2.375 0.000", "Pt 1.371 -2.375 0.000", "Pt -2.743 0.000 0.000", "Pt -1.371 2.375 0.000", "Pt 2.820 1.628 2.283", "Pt -2.820 -1.628 -2.283", "Pt 0.000 -3.256 2.283", "Pt 2.820 -1.628 -2.283", "Pt -2.820 1.628 2.283", "Pt 0.000 3.256 -2.283", "Pt 1.398 0.807 4.523", "Pt -1.398 -0.807 -4.523", "Pt 0.000 -1.614 4.523", "Pt 1.398 -0.807 -4.523", "Pt -1.398 0.807 4.523", "Pt 0.000 1.614 -4.523", "Pt -4.164 -0.786 2.269", "Pt 2.762 3.213 -2.269", "Pt -2.762 -3.213 2.269", "Pt 4.164 0.786 -2.269", "Pt -1.401 -3.999 -2.269"]}, "notes_on_the_results": {"doubts": ["The two farthest sites differ by 0.023 eV, or 32% of the largest energy near the fault, so the reference is that uncertain."]}, "run_times": ["r²SCAN relaxation of the perfect crystal, in the DFT code (1 atoms): 16 s on 8 vCPUs (AMD EPYC).", "r²SCAN relaxation of a fault, with single points of it and of the perfect crystal, in the DFT code, in which at least one calculation stopped for want of memory (16 atoms): 1,510 s on 16 vCPUs (Intel Xeon).", "a search of a guest's sites and forms on the learned potential PET-MAD (192 atoms): 65 s on 16 vCPUs (AMD EPYC).", "r²SCAN runs of the wide cell without a guest, in the DFT code (192 atoms): 184 s on 16 vCPUs (Intel Xeon 6975P-C).", "r²SCAN runs of the wide cell without a guest, in the DFT code (192 atoms): 38 s on one H100.", "r²SCAN relaxation and single point of a guest at one site, in the DFT code, 5 runs (192 atoms): 107 to 167 s each on one H100.", "PBEsol search for the perfect crystal's volume, in the DFT code (1 atoms): 5 s on 8 vCPUs (AMD EPYC).", "PBEsol single points on r²SCAN's structures, in the DFT code, 3 runs (192 atoms): 1,232 to 4,228 s each on 16 vCPUs (Intel Xeon).", "RPBE search for the perfect crystal's volume, in the DFT code (1 atoms): 5 s on 8 vCPUs (AMD EPYC).", "RPBE single points on r²SCAN's structures, in the DFT code, 3 runs (192 atoms): 1,301 to 3,042 s each on 16 vCPUs (AMD EPYC 9755, Intel Xeon)."]}